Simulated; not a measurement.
{"material": "amorphous SiO₂/largely crystalline HfO₂ with an oxide layer of 50% Mg and 50% Sm", "family": "dipole layers between amorphous silica and largely crystalline hafnia", "design": {"dopant": "Mg", "codopant": "Sm", "share": 50}, "added_cations_1e14_per_cm2": {"Mg": 3.63, "Sm": 3.63}, "method": "Learned potentials made this structure. NEP89 quenched the two films, and PET-MAD relaxed them, and then, with every mass set to 25 u, melted the middle of the stack at 5000 K, held it at 3200 K for 4.5 ps, cooled it to 1400 K in 9 ps and then to 100 K, and relaxed it. r²SCAN in our DFT code at 500 eV (PAW, Γ point, dipole correction) then relaxed it for up to 12 steps, towards 0.12 eV/Å. Atoms tagged 0 stayed where the potentials put them, and those tagged 2 moved as one body. The undoped stacks' and crystalline oxides' values were calculated beforehand in our DFT code, with the same PAW files. A threshold shift is the vacuum step of a blank, which is the same stack with a layer of HfO₂, less this stack's. The learned potential is poor for open 4f shells, so it melted Y in place of Sm, and only the DFT relaxation tells the two apart. There Sm is trivalent, with its 4f electrons held in the core, so their levels are left out of the gap.", "check_against_measurements": "This method missed its check: for six elements, differences between mean shifts were 0.32 V off, where 0.25 was allowed and predicting no change gives 0.44. That supports a large change's direction, and not its size. The other quantities are unchecked. No measured shift was compared for Sm.", "limits": "There is no silicon channel, gate metal or fixed charge, and the layer was put at the interface by hand. The potentials have no explicit long-range electrostatics. PET-MAD's energies favour large dipoles more than r²SCAN's do, so it probably exaggerates differences between layers. The slab's free faces can set its gap. The melt's height is fixed by an assumed volume for each oxide, which the added thickness mostly repeats.", "note": "This is one small glass. Its step scatters from glass to glass by 0.6 to 1.2 V, depending on the layer, so only the mean of many is a prediction. A state's shares are as our DFT code divides it among the atoms, and another division would give other shares.", "caution": "Some of these results are doubtful; see the notes after them.", "zero_of_the_shifts": "The blank only adds HfO₂ to HfO₂, which should shift nothing, yet its vacuum step lies 0.26 ± 0.05 V from that of the stack with no layer, for an unknown cause. So the zero of these shifts is unsure by about that much, and those from the blank were mostly more negative than the measured ones.", "threshold_shift_of_all_cells_V": {"mean": -0.436, "standard_error": 0.072, "cells": 128, "mean_from_the_stack_with_no_layer": -0.172}, "r2SCAN": {"vacuum_step_hafnia_less_silica_eV": -0.792, "slab_gap_eV": 4.024, "highest_filled_state_shares": {"O": 0.92, "Si": 0.0, "Hf": 0.06, "Mg": 0.01, "Sm": 0.0}, "lowest_empty_state_shares": {"O": 0.41, "Si": 0.0, "Hf": 0.59, "Mg": 0.0, "Sm": 0.0}, "threshold_shift_V": -0.868, "largest_force_left_eV_per_angstrom": 1.344, "dopants": {"Mg": {"effective_coordination_number": 4.41, "oxygen_bond_angstrom": 2.046, "share_of_its_oxygens_on_Si": 0.18, "share_of_its_oxygens_on_Hf": 0.82}, "Sm": {"effective_coordination_number": 5.51, "oxygen_bond_angstrom": 2.323, "share_of_its_oxygens_on_Si": 0.58, "share_of_its_oxygens_on_Hf": 0.58}}, "Si_O_Si_bridges": 43, "oxygens_on_one_Si": 10, "O_O_bonds": 0}, "structure_from_the_learned_potentials": {"cell_angstrom": [10.5, 10.5, 29.0], "elements": "O O O O O O Si O O O O Si O Si O O O O O O Si Si O O O Si O O Si Si O O Si O O O Si Si O O O Si O Si O Si O O O O O Si Si Si O O Si Si O Si O Si O Si O O O Si O O O Si O Hf Hf O O Hf O Hf Hf O O Hf O O Hf O O O O O Hf Hf Hf O O O O O O Hf O Hf O O O Hf O Hf O Hf Hf Hf O O Hf O O O O O O Hf O O O O O O O O Hf O O O Hf Hf O O Hf Hf O O Mg O O O Mg O Sm Sm O Mg O Sm Sm O O O Mg O", "tags": "011100101001001010101011100101000010110010110100011001110010010011011101122211221122222221111111222122221222111221111121211112221121122121222111111111111111111111", "positions_angstrom": [[5.513, 0.102, 5.807], [9.894, 0.714, 10.28], [10.151, 6.425, 12.539], [6.258, 7.246, 10.772], [1.048, 9.253, 6.571], [4.401, 6.578, 8.696], [4.321, 3.398, 9.913], [0.268, 1.223, 5.766], [5.907, 1.205, 12.916], [9.171, 1.807, 7.752], [7.974, 6.078, 5.638], [9.929, 0.807, 14.668], [6.774, 4.021, 6.616], [9.333, 6.546, 8.38], [8.1, 0.462, 12.16], [2.059, 8.61, 8.884], [9.579, 8.893, 11.557], [5.366, 3.629, 8.698], [9.585, 6.762, 9.978], [2.837, 3.448, 9.258], [5.14, 7.666, 9.662], [8.251, 4.642, 6.417], [4.425, 4.61, 10.961], [7.096, 7.107, 13.534], [6.101, 4.602, 12.959], [6.03, 10.327, 8.821], [4.247, 4.987, 6.653], [6.361, 0.211, 10.329], [10.263, 1.562, 8.905], [2.45, 8.78, 10.414], [8.074, 7.434, 7.825], [4.642, 2.486, 6.399], [9.298, 1.867, 6.132], [9.106, 3.44, 5.695], [10.386, 0.419, 13.111], [2.879, 0.58, 6.306], [6.532, 0.096, 11.934], [10.319, 4.77, 12.508], [4.71, 0.629, 8.281], [7.489, 8.835, 5.711], [5.296, 6.572, 16.305], [4.408, 0.924, 6.691], [1.381, 7.857, 11.203], [3.08, 1.178, 11.487], [7.22, 0.104, 7.768], [4.625, 5.047, 12.52], [5.75, 8.758, 8.584], [9.016, 5.047, 7.806], [2.831, 7.26, 6.75], [1.871, 2.32, 11.467], [2.446, 10.348, 10.83], [1.318, 0.357, 6.687], [1.547, 7.996, 7.477], [1.507, 3.442, 10.294], [3.541, 4.353, 13.469], [0.954, 4.626, 11.265], [7.268, 7.373, 6.392], [4.265, 6.544, 7.073], [5.94, 9.2, 12.468], [5.257, 3.793, 7.085], [1.049, 0.831, 8.223], [6.054, 7.532, 12.426], [5.643, 7.14, 6.431], [7.098, 10.354, 6.156], [4.304, 1.95, 10.708], [3.979, 8.333, 10.58], [0.276, 7.023, 7.76], [9.581, 10.499, 11.717], [4.646, 6.679, 12.721], [0.247, 3.016, 9.401], [8.124, 0.929, 5.494], [10.298, 7.454, 11.281], [2.21, 9.028, 19.873], [0.534, 1.947, 23.075], [0.534, 7.202, 23.073], [5.787, 3.1, 23.497], [0.193, 1.149, 18.035], [7.484, 2.972, 19.229], [9.288, 8.352, 23.498], [9.285, 9.787, 21.97], [0.883, 2.829, 19.315], [9.292, 9.476, 19.827], [2.279, 8.35, 23.5], [7.534, 7.204, 23.078], [7.534, 0.698, 21.489], [4.034, 0.698, 21.487], [2.284, 4.536, 21.977], [5.785, 8.352, 23.506], [9.285, 5.91, 23.447], [5.548, 2.08, 18.387], [10.384, 8.55, 17.773], [0.779, 6.261, 18.634], [6.047, 0.108, 17.903], [3.704, 7.991, 16.23], [9.271, 10.238, 17.857], [7.459, 6.336, 18.195], [7.538, 3.424, 21.682], [4.034, 5.949, 21.492], [0.537, 5.941, 21.494], [8.166, 3.806, 17.605], [0.536, 3.415, 21.684], [4.034, 7.2, 23.078], [5.781, 0.66, 23.444], [2.283, 9.785, 21.968], [5.904, 4.248, 19.727], [0.534, 8.665, 21.675], [2.287, 5.908, 23.448], [5.786, 4.541, 21.972], [3.622, 6.847, 18.362], [5.037, 2.77, 16.442], [0.619, 3.854, 17.626], [5.784, 9.788, 21.974], [9.288, 4.538, 21.976], [7.514, 7.971, 19.505], [5.683, 7.165, 19.746], [2.146, 6.687, 16.055], [5.444, 5.812, 18.183], [5.814, 9.69, 19.846], [2.282, 3.097, 23.505], [6.323, 3.755, 15.363], [4.035, 3.423, 21.687], [3.29, 0.992, 13.065], [7.482, 9.133, 17.782], [4.102, 8.439, 19.491], [0.72, 1.654, 15.315], [9.283, 0.657, 23.442], [4.035, 8.672, 21.689], [0.534, 0.691, 21.49], [9.358, 3.872, 19.816], [7.875, 1.118, 18.485], [7.533, 5.95, 21.494], [2.288, 4.118, 19.846], [9.355, 5.487, 18.315], [9.285, 3.1, 23.502], [5.782, 5.91, 23.446], [4.216, 8.898, 14.693], [7.535, 1.954, 23.071], [1.937, 0.898, 16.901], [7.534, 8.672, 21.687], [2.283, 0.655, 23.44], [4.033, 1.95, 23.073], [0.446, 7.931, 19.6], [2.562, 1.798, 18.64], [4.412, 9.369, 17.724], [4.025, 3.095, 19.416], [9.194, 6.919, 19.842], [9.654, 5.865, 16.329], [9.646, 10.058, 15.677], [4.751, 0.138, 14.208], [8.786, 1.955, 14.762], [9.818, 3.697, 15.833], [7.29, 2.896, 13.353], [2.045, 9.517, 16.423], [2.292, 5.382, 17.756], [5.674, 0.836, 16.044], [0.332, 7.717, 15.861], [2.225, 2.805, 13.867], [4.153, 4.252, 17.619], [0.472, 4.238, 13.937], [8.963, 3.938, 12.377], [6.256, 5.784, 14.715], [3.247, 2.089, 15.77]]}, "structure_after_r2SCAN": {"cell_angstrom": [10.5, 10.5, 29.0], "elements": "O O O O O O Si O O O O Si O Si O O O O O O Si Si O O O Si O O Si Si O O Si O O O Si Si O O O Si O Si O Si O O O O O Si Si Si O O Si Si O Si O Si O Si O O O Si O O O Si O Hf Hf O O Hf O Hf Hf O O Hf O O Hf O O O O O Hf Hf Hf O O O O O O Hf O Hf O O O Hf O Hf O Hf Hf Hf O O Hf O O O O O O Hf O O O O O O O O Hf O O O Hf Hf O O Hf Hf O O Mg O O O Mg O Sm Sm O Mg O Sm Sm O O O Mg O", "tags": "011100101001001010101011100101000010110010110100011001110010010011011101122211221122222221111111222122221222111221111121211112221121122121222111111111111111111111", "positions_angstrom": [[5.513, 0.102, 5.807], [9.854, 0.682, 10.194], [10.327, 6.496, 12.553], [6.334, 7.03, 10.58], [1.048, 9.253, 6.571], [4.401, 6.578, 8.696], [4.324, 3.292, 9.911], [0.268, 1.223, 5.766], [5.987, 1.145, 12.719], [9.171, 1.807, 7.752], [7.974, 6.078, 5.638], [10.441, 0.85, 14.413], [6.774, 4.021, 6.616], [9.333, 6.546, 8.38], [8.237, 0.403, 12.178], [2.059, 8.61, 8.884], [9.665, 8.873, 11.44], [5.366, 3.629, 8.698], [9.598, 6.697, 9.979], [2.837, 3.448, 9.258], [5.176, 7.632, 9.639], [8.251, 4.642, 6.417], [4.358, 4.288, 11.228], [7.643, 7.085, 13.132], [6.816, 4.487, 12.27], [6.03, 10.327, 8.821], [4.247, 4.987, 6.653], [6.528, 0.307, 10.241], [10.263, 1.562, 8.905], [2.506, 8.702, 10.402], [8.074, 7.434, 7.825], [4.642, 2.486, 6.399], [9.298, 1.867, 6.132], [9.106, 3.44, 5.695], [10.683, 0.439, 12.834], [2.879, 0.58, 6.306], [6.669, 0.024, 11.826], [10.831, 4.932, 12.618], [4.71, 0.629, 8.281], [7.489, 8.835, 5.711], [5.915, 6.764, 15.979], [4.408, 0.924, 6.691], [1.456, 7.765, 11.175], [3.066, 1.082, 11.399], [7.22, 0.104, 7.768], [5.285, 4.798, 12.506], [5.75, 8.758, 8.584], [9.016, 5.047, 7.806], [2.831, 7.26, 6.75], [1.923, 2.299, 11.41], [2.399, 10.253, 10.82], [1.318, 0.357, 6.687], [1.547, 7.996, 7.477], [1.535, 3.437, 10.272], [4.809, 4.057, 13.915], [1.18, 4.717, 11.177], [7.268, 7.373, 6.392], [4.265, 6.544, 7.073], [6.207, 9.04, 12.089], [5.257, 3.793, 7.085], [1.049, 0.831, 8.223], [6.403, 7.423, 12.213], [5.643, 7.14, 6.431], [7.098, 10.354, 6.156], [4.283, 1.773, 10.544], [4.035, 8.265, 10.609], [0.276, 7.023, 7.76], [9.693, 10.461, 11.632], [5.145, 6.424, 12.793], [0.23, 3.012, 9.451], [8.124, 0.929, 5.494], [10.354, 7.43, 11.23], [2.771, 9.316, 19.413], [1.091, 2.229, 22.614], [1.091, 7.484, 22.613], [6.344, 3.382, 23.036], [0.688, 1.382, 17.65], [8.009, 3.178, 18.856], [9.845, 8.634, 23.037], [9.842, 10.069, 21.509], [1.402, 3.064, 18.896], [9.833, 9.715, 19.4], [2.836, 8.632, 23.039], [8.091, 7.485, 22.618], [8.091, 0.98, 21.028], [4.59, 0.98, 21.026], [2.841, 4.818, 21.516], [6.342, 8.633, 23.045], [9.842, 6.191, 22.986], [6.078, 2.375, 17.888], [11.051, 8.847, 17.399], [1.326, 6.518, 18.127], [6.609, 0.411, 17.432], [4.32, 8.123, 15.827], [9.808, 10.434, 17.459], [7.989, 6.569, 17.857], [8.094, 3.706, 21.221], [4.591, 6.231, 21.031], [1.094, 6.223, 21.033], [8.653, 4.044, 17.27], [1.093, 3.697, 21.224], [4.59, 7.482, 22.617], [6.338, 0.942, 22.983], [2.84, 10.067, 21.508], [6.422, 4.484, 19.319], [1.091, 8.947, 21.214], [2.844, 6.19, 22.987], [6.343, 4.822, 21.512], [4.18, 7.108, 17.985], [5.545, 3.123, 15.951], [1.056, 4.08, 17.228], [6.341, 10.07, 21.513], [9.845, 4.82, 21.515], [8.075, 8.223, 19.081], [6.23, 7.475, 19.364], [2.818, 6.809, 15.625], [6.0, 6.054, 17.878], [6.357, 10.011, 19.391], [2.839, 3.379, 23.044], [7.144, 3.999, 15.094], [4.592, 3.705, 21.227], [3.4, 0.969, 12.95], [8.025, 9.378, 17.347], [4.669, 8.75, 19.034], [1.225, 1.771, 14.934], [9.84, 0.939, 22.981], [4.592, 8.953, 21.228], [1.09, 0.973, 21.029], [9.898, 4.106, 19.416], [8.41, 1.362, 18.061], [8.09, 6.232, 21.033], [2.826, 4.374, 19.377], [9.895, 5.71, 17.921], [9.842, 3.381, 23.041], [6.339, 6.191, 22.986], [4.845, 9.038, 14.292], [8.092, 2.236, 22.61], [2.442, 1.012, 16.582], [8.09, 8.954, 21.226], [2.84, 0.937, 22.98], [4.59, 2.232, 22.612], [1.027, 8.162, 19.166], [3.072, 2.001, 18.266], [5.023, 9.61, 17.244], [4.544, 3.308, 18.961], [9.771, 7.178, 19.408], [10.029, 6.091, 15.949], [10.301, 10.052, 15.358], [4.879, 0.376, 14.184], [9.182, 1.805, 14.734], [10.128, 3.846, 15.434], [7.659, 2.692, 13.252], [2.695, 9.683, 15.996], [2.876, 5.611, 17.365], [6.261, 1.198, 15.589], [0.9, 7.823, 15.458], [2.807, 3.043, 13.667], [4.68, 4.503, 17.194], [1.329, 4.753, 13.923], [9.629, 3.865, 12.926], [6.895, 5.942, 14.504], [3.778, 2.085, 15.487]]}, "notes_on_the_results": {"known_limit": "Where our DFT code holds a lanthanide's 4f shell in the core, it uses pslibrary's PAW files with an added f projector. That projector was set by agreement with VASP, so a repeat in VASP isn't wholly independent. "}, "run_times": ["melt and quench of 2 cells with the learned potential PET-MAD, 64 runs (162 atoms): 2,073 to 5,385 s each on 4 vCPUs (AMD EPYC, Intel Xeon).", "r²SCAN relaxation in our DFT code, 128 runs (162 atoms): 126 to 837 s each on 16 vCPUs (AMD EPYC, Intel Xeon).", "HSE06 single point in our DFT code, 4 runs (162 atoms): 454 to 574 s each on 16 vCPUs (AMD EPYC)."]}